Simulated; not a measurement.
{"formula": "RbMgH3", "space_group": "P6_3/mmc", "property": "Seebeck coefficient against doping and temperature", "of": {"carriers": "holes"}, "method": {"name": "Boltzmann equation at a constant relaxation time, on HSE06's bands with spin–orbit coupling, as our own script fitted them to its levels and r²SCAN's", "program": "The DFT code and BoltzTraP2 26.3.1", "known_error": "In our only tests with gaps over 1 eV in r²SCAN, on three oxides and TiCoSb, whose gaps reach 2.2 eV, it fell short of all 14 measured coefficients, typically by a third. Our checks add no k-points between the lines that a note describes, so a value can occasionally be off by several times what they show, above all where many bands cross near an edge, as in a supercell."}, "notes": ["Each mass is that of one parabolic band with as many holes and the same conductivity or Seebeck coefficient.", "The values without an axis are for grains of all orientations side by side.", "While one sign of carrier conducts, the coefficient depends on how the relaxation time changes with energy, and not on its length. The second set of values has scattering in proportion to the density of states, which in doped crystals missed measurements by more, nearly always falling short, and sometimes had the wrong sign.", "The highest power factor is sought among the dopings of 10¹⁷ to 10²¹ per cm³ that give the coefficient the carriers' own sign, and leave the Fermi level within 0.5 eV of the gap.", "Doping only moves the Fermi level in the static crystal's bands, which is crude at 10²¹ per cm³. Phonon drag and polarons are left out, and whether the crystal can be so doped or so heated isn't calculated.", "The remaining notes are on the crystal's structure and ground state.", "The gap in r²SCAN is typically 20 to 30% too narrow, by our tests."], "values": {"net_doping_per_cm3": [1e+18, 1e+19, 1e+20, 1e+21], "seebeck_coefficient_microvolt_per_K": {"300 K": [579, 382, 194, 60], "600 K": [670, 472, 277, 104], "900 K": [717, 519, 322, 136]}, "seebeck_coefficient_with_scattering_by_density_of_states_microvolt_per_K": {"300 K": [528, 331, 148, 23], "600 K": [614, 416, 222, 56], "900 K": [663, 464, 268, 87]}, "seebeck_coefficient_by_axis_microvolt_per_K": {"a": {"300 K": [578, 380, 192, 51], "600 K": [662, 464, 268, 89], "900 K": [704, 506, 309, 120]}, "c": {"300 K": [582, 385, 198, 72], "600 K": [682, 484, 290, 122], "900 K": [733, 535, 338, 152]}}, "conductivity_over_relaxation_time_1e18_per_ohm_m_s": {"300 K": [0.032, 0.32, 3.2, 27], "600 K": [0.029, 0.29, 2.8, 24], "900 K": [0.025, 0.25, 2.4, 21]}, "conductivity_over_relaxation_time_by_axis_1e18_per_ohm_m_s": {"a": {"300 K": [0.029, 0.29, 2.9, 23], "600 K": [0.025, 0.25, 2.4, 19], "900 K": [0.02, 0.2, 2.0, 16]}, "c": {"300 K": [0.038, 0.38, 3.8, 35], "600 K": [0.036, 0.36, 3.6, 33], "900 K": [0.033, 0.33, 3.3, 30]}}, "fermi_level_below_the_valence_band_top_eV": {"300 K": [-0.11, -0.05, 0.02, 0.16], "600 K": [-0.28, -0.16, -0.03, 0.14], "900 K": [-0.47, -0.29, -0.11, 0.11]}, "conductivity_mass_in_electron_masses": {"300 K": [0.87, 0.87, 0.89, 1.0], "600 K": [0.98, 0.98, 1.0, 1.2], "900 K": [1.1, 1.1, 1.2, 1.4]}, "seebeck_mass_in_electron_masses": {"300 K": [1.9, 1.9, 2.0, 2.0], "600 K": [2.0, 2.0, 2.0, 1.9], "900 K": [1.9, 1.9, 1.9, 1.8]}, "highest_power_factor_over_relaxation_time_1e10_W_per_m_K2_s": {"300 K": 13, "600 K": 30, "900 K": 41}, "doping_at_that_power_factor_per_cm3": {"300 K": 2e+20, "600 K": 5e+20, "900 K": 6e+20}, "seebeck_coefficient_at_that_power_factor_microvolt_per_K": {"300 K": 137, "600 K": 157, "900 K": 174}, "gap_of_these_bands_eV": 3.64}, "structure": {"cell": {"a": 5.885, "c": 14.271}, "sites": [["Rb", "2b", 0, 0, 0.25], ["Rb", "4f", "1/3", "2/3", 0.0956], ["Mg", "2a", 0, 0, 0], ["Mg", "4f", "1/3", "2/3", 0.654], ["H", "6h", 0.5239, 0.0478, 0.25], ["H", "12k", 0.166, 0.332, 0.5798]], "relaxed_in": "r²SCAN", "starting_structure": "a calculated one from the Materials Project"}, "ground_state": {"method": "r²SCAN", "program": "dft", "energy_above_hull_meV_per_atom": 0, "magnetic_order": "none"}, "notes_on_the_results": {"notes": ["The bands are r²SCAN's, corrected by a fit to HSE06's own levels at 36 k-points. Near the edges the fit misses a point that is left out of it by about 1 meV, on average.", "The bands have a gap of 3.64 eV, against a gap of 3.26 eV in r²SCAN with spin–orbit coupling.", "The sums count the calculated bands' states within 1.2 eV of the band edges, with BoltzTraP2's limit on the Fermi function's argument (fd._FD_XMAX) set to 60. For the second set, our script finds the mean squared velocity at each energy in bins of 0.005 meV, on up to eight randomly shifted k-meshes.", "BoltzTraP2 interpolated the bands from 210 k-points that symmetry leaves distinct, and misses further points near the edges by about 1 meV. The crystal's lattice planes lie up to 14.3 Å apart, so each k-point near a band edge was put on a line of 12 across the zone, at right angles to those planes. As a check, the sums were repeated with lines of half as many, and with a Fourier series that is smoother from one line to the next, each time with other random shifts. That changes the given tables of Seebeck coefficients and conductivities by 3% or less, with a coefficient's size taken as at least 86 μV/K and at most 500."]}, "run_times": {"this_property": ["r²SCAN+SOC single point with band energies, 4 runs (30 atoms, 32 k-points): from 12 s (bands at 24 k-points) to 30 s (bands at 81 k-points) on 16 vCPUs, summing to 72 s.", "Gaussian-process model of a hybrid's correction to the bands, 3 runs: 1 s each on 4 vCPUs (Intel Xeon), summing to 3 s.", "HSE06+SOC single point with band energies, 3 runs (30 atoms, 18 k-points, light settings): from 1.8 min (bands at 9 k-points) to 3.4 min (bands at 12 k-points) on 32 vCPUs (Intel Xeon), summing to 7.9 min.", "r²SCAN+SOC single point with band energies, 2 runs (30 atoms, 32 k-points): 44 s (bands at 67 k-points) and 65 s (bands at 68 k-points) on 16 vCPUs (Intel Xeon).", "BoltzTraP2, band interpolation and Boltzmann transport, 3 runs (30 atoms, 9 bands): from 10 s (210 irreducible k-points) to 12 s (162 irreducible k-points) on 4 vCPUs (AMD EPYC), summing to 33 s.", "Together these used 5.0 vCPU-hours."]}}